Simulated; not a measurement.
{"formula": "LiMnVF6", "space_group": "P321", "property": "band gap", "method": {"name": "HSE06, without phonons or spin–orbit coupling", "program": "dft", "known_error": "In our tests on 44 magnetic insulators of 3d metals, HSE06 missed the measured gap, mostly an edge of absorption, by 0.7 eV on average, and was usually too wide."}, "notes": ["Excitations within a partly filled d shell can absorb light far below this gap.", "The remaining notes are on the crystal's structure and ground state.", "r²SCAN+U can choose the wrong magnetic order, or give one to a crystal that really has none."], "caution": "The crystal's structure or ground state is in some doubt; see the notes after the results.", "values": {"band_gap_eV": 3.7, "gap_type": "direct", "valence_top_at": "M", "conduction_bottom_at": "M", "least_direct_gap_eV": 3.7, "sizes_of_the_largest_moments_within_atomic_spheres_μB": {"Mn": 4.26, "V": 1.53}}, "structure": {"cell": {"a": 8.702, "c": 4.65}, "sites": [["Li", "1a", 0, 0, 0], ["Li", "2d", "1/3", "2/3", 0.5066], ["Mn", "3e", 0.6457, 0, 0], ["V", "3f", 0.314, 0, 0.5], ["F", "6g", 0.1094, 0.5314, 0.2735], ["F", "6g", 0.107, 0.2206, 0.2421], ["F", "6g", 0.2184, 0.7787, 0.7255]], "relaxed_in": "r²SCAN+U (U = 1.7 eV on Mn and 1 eV on V)", "starting_structure": "a measured one from the Crystallography Open Database"}, "ground_state": {"method": "r²SCAN+U", "program": "dft", "energy_above_hull_meV_per_atom": 0, "band_gap_eV": 1.87, "magnetic_order": "ferrimagnetic", "kind_of_order_is_decided_in_this_method": false}, "notes_on_the_results": {"notes": ["Both edges belong to the minority spin.", "The remaining notes are on the crystal's structure and ground state.", "The magnetic order is undecided, since the lowest states are too close to rank with confidence."]}, "run_times": {"this_property": ["HSE06 single point with band energies (27 atoms, 36 k-points, bands at 2 k-points, spin-polarised): 2.2 min on 16 vCPUs (AMD EPYC)."]}}